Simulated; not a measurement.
{"material": "amorphous Sb₂₂As₁₉Se₅₉", "nominal_atomic_percent": {"As": 19.0, "Sb": 22.0, "Se": 59.0}, "how_its_cells_were_made": "A learned potential (a NEP) cooled 6 melts of about 100 atoms (starting temperature 1200 K) at 0.7 K/ps, under 0.3 GPa, and another, PET-MAD, annealed them. VASP, in r²SCAN+rVV10 without spin, then relaxed each glass's atoms and volume at 0 K. The melts were cooled under a load, which was chosen to bring six trial glasses near their measured densities. So fast a quench leaves more disorder than a real glass has, and the composition may really crystallise or unmix.", "cell": "Number 3 of 6. One cell's values scatter about the glass's.", "atoms_in_the_cell": {"As": 19, "Sb": 21, "Se": 58}, "structure": {"method": "A learned potential's quench, last relaxed in r²SCAN+rVV10 by our DFT code.", "cubic_cell_side_angstrom": 14.237, "positions_angstrom": {"As": [[9.26, 6.71, 11.03], [7.72, 0.41, 12.16], [4.44, 6.0, 2.25], [8.19, 0.55, 3.23], [0.23, 12.78, 11.99], [4.19, 8.83, 8.11], [9.42, 12.61, 2.85], [1.0, 7.28, 12.19], [8.2, 7.07, 13.34], [13.55, 5.43, 9.55], [2.73, 8.28, 13.8], [0.41, 5.81, 5.88], [10.85, 5.04, 7.27], [9.35, 2.07, 6.43], [3.14, 13.89, 0.19], [5.99, 9.26, 9.78], [10.38, 2.23, 0.92], [5.34, 8.0, 5.99], [12.02, 11.5, 0.23]], "Sb": [[9.04, 12.79, 9.37], [12.31, 10.14, 10.11], [11.18, 4.68, 3.68], [13.04, 7.79, 0.58], [11.98, 11.75, 6.16], [8.17, 10.39, 5.67], [11.32, 4.01, 12.08], [1.4, 11.14, 1.48], [5.2, 4.38, 11.82], [6.28, 0.34, 7.66], [0.99, 13.56, 7.05], [3.68, 2.29, 2.72], [6.67, 9.42, 2.42], [13.93, 1.77, 14.01], [3.18, 1.94, 6.41], [3.73, 12.19, 9.85], [6.9, 4.87, 8.05], [9.49, 10.43, 13.6], [0.56, 9.29, 4.62], [3.18, 5.98, 9.32], [0.4, 4.68, 2.21]], "Se": [[1.09, 4.56, 7.94], [12.25, 9.88, 1.99], [10.24, 4.53, 0.29], [1.42, 7.74, 1.5], [4.61, 6.8, 14.17], [5.88, 10.82, 4.55], [5.32, 0.37, 11.79], [12.33, 3.69, 5.81], [2.61, 4.7, 11.53], [8.54, 1.08, 9.99], [1.9, 4.6, 4.37], [10.13, 1.67, 4.17], [11.58, 6.6, 11.68], [0.61, 0.87, 11.66], [4.33, 10.13, 11.3], [2.0, 7.72, 6.09], [10.02, 9.54, 11.1], [5.11, 2.19, 13.26], [14.08, 10.4, 6.83], [11.34, 13.37, 1.5], [12.88, 6.64, 3.37], [4.95, 5.65, 6.48], [7.97, 11.93, 1.14], [1.08, 1.18, 5.19], [2.18, 3.03, 0.67], [7.49, 8.22, 7.03], [12.15, 12.53, 11.2], [8.86, 4.28, 11.0], [4.77, 0.07, 1.9], [13.8, 4.21, 13.13], [13.96, 9.33, 12.77], [3.59, 11.5, 0.12], [13.1, 2.71, 2.75], [6.71, 12.0, 8.38], [8.04, 1.61, 1.12], [1.13, 13.75, 1.56], [8.0, 12.28, 11.84], [7.19, 9.22, 13.02], [8.98, 9.07, 3.57], [12.38, 6.81, 7.94], [9.88, 8.04, 0.55], [2.4, 10.97, 3.89], [5.18, 3.37, 9.37], [9.7, 6.15, 5.53], [1.57, 8.01, 10.01], [3.57, 11.0, 7.47], [8.65, 13.99, 6.62], [6.51, 6.86, 3.12], [4.62, 14.06, 5.74], [12.43, 3.32, 9.69], [1.1, 11.89, 9.92], [5.93, 6.93, 10.38], [10.66, 10.43, 7.93], [2.26, 0.99, 8.66], [11.12, 1.41, 12.96], [5.57, 3.89, 1.91], [12.64, 13.92, 7.42], [7.1, 2.91, 6.15]]}}, "density": {"method": "The volume that VASP's r²SCAN+rVV10 gave after the learned potential's quench.", "known_error": "It was about 4% under the measured density in 32 chalcogenide glasses and films.", "g_per_cm3": 4.93}, "thermal_conductivity": {"method": "Calculated by the harmonic theory of Allen and Feldman, in r²SCAN+rVV10 without spin, by our plane-wave PAW DFT code. That relaxed the cell's atoms again at its volume, to 0.003 eV/Å, and found its force constants by perturbation theory, at 300 eV and Γ. They were interpolated to 4×4×4 wavevectors. The long-ranged forces of the Born charges are left out in this cell, where the filled and empty levels at that k-point, which may be a defect's, lie within 0.5 eV, and the levels there are smeared by 0.05 eV. A mode's diffusivity sums its couplings to the others by the heat flux, and we gave that sum's delta function a Gaussian's standard deviation of 0.36 meV, which is four spacings of the lower half of the modes. The modes have Bose–Einstein statistics, and the structure is frozen at every temperature. Anharmonicity, the long free paths of sound waves, any electrons' heat and a film's interfaces are left out.", "known_error": "It usually reads low, and it failed its check on changes. For about 35 chalcogenide glasses and films at room temperature, it gave a median of about 0.75 of the measured value, and 0.6 to 1.15 for eight in ten. Most bulk selenides read about 0.7, as did Ge₂Sb₂Te₅, the best-measured film, while one laboratory's films and two Te-rich glasses mostly read high. It followed the changes among bulk Ge–Ga–Se glasses, but among like tellurides it did worse than assuming none. Other temperatures are unchecked, and many such glasses soften or crystallise below 600 K.", "at_300_k_w_per_m_k": 0.169, "along_x_y_and_z_at_300_k_w_per_m_k": [0.151, 0.182, 0.174], "by_temperature_w_per_m_k": {"100 K": 0.154, "150 K": 0.163, "200 K": 0.166, "250 K": 0.168, "300 K": 0.169, "400 K": 0.17, "500 K": 0.17, "600 K": 0.171}}, "run_times": ["r²SCAN+rVV10 relaxation, perturbation theory and Allen–Feldman sums in our DFT code (98 atoms): 906 s on 16 vCPUs (AMD EPYC)."]}